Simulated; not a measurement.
{"formula": "LaNi2", "space_group": "Fd-3m", "property": "phonon spectrum", "method": {"name": "harmonic phonons by finite displacements in r²SCAN", "program": "The DFT code for the forces and phonopy 4.13 for the interpolation, with our own scripts for the force constants and sums", "known_error": "In our tests on crystals that r²SCAN makes metals without moments, the entropy at 298 K was typically 2% from the measured one and at worst 13% too low (13 crystals), the highest optical frequency at Γ, without any longitudinal shift, typically 4% and at worst 14% (14), and the zone's boundary wasn't tested."}, "notes": ["The force constants are from frozen waves at 6 distinct wavevectors, on a superlattice that is at least 14 Å across.", "The electrons are smeared by 0.15 eV, which weakens any anomaly that comes from the Fermi surface.", "The sums over the modes are given whether or not the crystal survives to each temperature, and leave out anharmonicity, thermal expansion and the electrons' part.", "The k-points can move a metal's low modes far: in our tests a denser mesh raised one by half in one metal, and made a large imaginary one real in another.", "An instability that the Fermi surface causes between the calculated wavevectors could be missed, as could a weak one to a uniform strain.", "The Debye temperature is that of a Debye spectrum with the same mean frequency, and can lie far from the usual one, which rests on the sound waves.", "The dispersion's lines are in the reciprocal axes of the conventional cell, and run from Γ up to the wave that doubles the primitive cell. A point with * is interpolated, which is least sure for the lowest branches, and can make a real mode imaginary."], "values": {"has_imaginary_modes": false, "highest_frequency_cm-1": 214, "optical_frequencies_at_gamma_cm-1": [99, 99, 99, 127, 127, 127, 138, 138, 138, 159, 159, 183, 183, 183, 214], "frequencies_at_zone_boundary_cm-1": {"X": [38, 38, 92, 92, 105, 105, 112, 112, 142, 142, 161, 161, 162, 162, 163, 163, 194, 194], "L": [42, 42, 62, 85, 85, 122, 122, 137, 137, 147, 147, 155, 156, 156, 176, 180, 180, 204]}, "dispersion_cm-1": {"(ζ, 0, 0)": {"ζ = 0": [0, 0, 0, 99, 99, 99, 127, 127, 127, 138, 138, 138, 159, 159, 183, 183, 183, 214], "ζ = 1/4*": [20, 20, 44, 98, 98, 105, 120, 128, 128, 137, 138, 138, 159, 162, 182, 182, 186, 212], "ζ = 1/2": [33, 33, 78, 97, 97, 106, 121, 129, 129, 135, 137, 137, 156, 167, 179, 179, 191, 207], "ζ = 3/4*": [38, 38, 92, 95, 99, 99, 120, 120, 136, 142, 148, 148, 150, 169, 172, 172, 193, 199], "ζ = 1": [38, 38, 92, 92, 105, 105, 112, 112, 142, 142, 161, 161, 162, 162, 163, 163, 194, 194]}, "(ζ, ζ, 0)": {"ζ = 0": [0, 0, 0, 99, 99, 99, 127, 127, 127, 138, 138, 138, 159, 159, 183, 183, 183, 214], "ζ = 1/4*": [26, 27, 58, 97, 98, 105, 119, 124, 132, 137, 138, 138, 159, 163, 181, 182, 186, 210], "ζ = 1/2": [36, 37, 73, 95, 100, 109, 124, 130, 133, 138, 139, 153, 158, 167, 175, 177, 184, 202], "ζ = 3/4*": [39, 39, 74, 91, 105, 108, 123, 130, 141, 142, 147, 152, 164, 165, 168, 171, 188, 195], "ζ = 1": [38, 38, 92, 92, 105, 105, 112, 112, 142, 142, 161, 161, 162, 162, 163, 163, 194, 194]}, "(ζ, ζ, ζ)": {"ζ = 0": [0, 0, 0, 99, 99, 99, 127, 127, 127, 138, 138, 138, 159, 159, 183, 183, 183, 214], "ζ = 1/8*": [18, 18, 38, 98, 98, 103, 125, 125, 127, 138, 138, 138, 160, 160, 183, 183, 184, 213], "ζ = 1/4*": [31, 31, 64, 94, 94, 110, 123, 123, 135, 137, 138, 138, 161, 161, 181, 181, 185, 209], "ζ = 3/8*": [39, 39, 66, 88, 88, 122, 122, 125, 137, 142, 142, 149, 159, 159, 180, 180, 180, 205], "ζ = 1/2": [42, 42, 62, 85, 85, 122, 122, 137, 137, 147, 147, 155, 156, 156, 176, 180, 180, 204]}}, "density_of_states": {"bin_width_cm-1": 20, "percent_of_modes": [0, 11, 1, 4, 10, 10, 19, 16, 16, 9, 3]}, "mean_frequency_cm-1": 129, "mean_frequency_by_element_cm-1": {"La": 91, "Ni": 149}, "debye_temperature_of_the_mean_frequency_K": 248, "widest_gap_cm-1": 0, "zero_point_energy_meV_per_atom": 24.0, "vibrational_free_energy_meV_per_atom": {"50 K": 23, "100 K": 18, "200 K": -7, "298 K": -42, "600 K": -196, "1000 K": -459}, "vibrational_entropy_J_per_K_mol_atoms": {"50 K": 5.5, "100 K": 15.5, "200 K": 30.1, "298 K": 39.6, "600 K": 56.7, "1000 K": 69.3}, "isochoric_heat_capacity_J_per_K_mol_atoms": {"50 K": 9.7, "100 K": 18.5, "200 K": 23.0, "298 K": 24.1, "600 K": 24.7, "1000 K": 24.9}, "isochoric_specific_heat_at_298_K_J_per_g_K": 0.282, "mean_on_site_force_constant_N_per_m": {"La": 83, "Ni": 81}, "rms_displacement_along_one_axis_at_298_K_Å": {"La": 0.125, "Ni": 0.095}, "rms_displacement_along_one_axis_at_0_K_Å": {"La": 0.043, "Ni": 0.046}}, "measured": ["Measured on LaNi2 (phase not stated): heat capacity 77.06 J/(mol K), or 25.69 J/(K·mol of atoms) (298.15 K).", "Measured on LaNi2 (phase not stated): heat capacity 77.06 J/(mol K) (298.15 K).", "Measured on LaNi2 (phase not stated): standard entropy 121.95 J/(mol K) (298.15 K, heat capacity integration).", "Measured on LaNi2 (phase not stated): standard entropy 40.65 J/(K·mol of atoms) (298.15 K, heat capacity integration).", "Measured on LaNi2 (phase not stated): standard entropy 121.95 J/(mol K), or 40.65 J/(K·mol of atoms) (298.15 K, heat capacity integration)."], "structure": {"origin_choice": 2, "cell": {"a": 7.311}, "sites": [["La", "8a", 0.125, 0.125, 0.125], ["Ni", "16d", 0.5, 0.5, 0.5]], "relaxed_in": "r²SCAN", "starting_structure": "a calculated one from the Materials Project"}, "ground_state": {"method": "r²SCAN", "program": "dft", "energy_above_hull_meV_per_atom": 25, "magnetic_order": "none"}, "notes_on_the_results": {"notes": ["The zone's boundary is listed only where a wave doubles the cell. The softest mode there has 99% of its kinetic energy on La, and moves the atoms mostly across the wavevector. La moves furthest.", "The spectrum has no gap wider than 6 cm⁻¹."]}, "run_times": {"this_property": ["r²SCAN single point (6 atoms, 1,024 k-points): 10 s on 4 vCPUs (AMD EPYC).", "r²SCAN single point, 14 runs: from 22 s (6 atoms, 1,024 k-points) to 2.2 min (24 atoms, 256 k-points) on 16 vCPUs (AMD EPYC), summing to 19 min.", "phonopy, phonon spectrum and thermal properties from given force constants (6 atoms): 1 s on 4 vCPUs (AMD EPYC).", "phonopy, phonon density of states from given force constants (6 atoms): 2 s on 4 vCPUs (AMD EPYC).", "phonopy, phonon dispersion from given force constants (6 atoms): 1 s on 4 vCPUs (AMD EPYC).", "Together these used 5.1 vCPU-hours."]}}